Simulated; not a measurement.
{"formula": "Ta4Nb5Pt2", "space_group": "C2/m", "property": "relaxed structure and formation energy", "method": {"name": "r²SCAN", "program": "dft", "known_error": "On alloys and other crystals with few anions or none in our tests, it missed measured formation enthalpies by 0.05 eV per atom and volumes by 1.5% on average. Its competing phases and elements may have used any of our builds. Put on one zero, their energies agreed within 0.13 meV per atom in nine of ten, but about one magnetic run in fifty ended in another state."}, "notes": ["A learned potential took the relaxation's first steps, and DFT finished it. No distortion of lower symmetry was looked for, except any that an order of spins or orbitals brings, so the crystal may be unstable against one.", "The values with spin–orbit coupling rest on a further run, with no atom moved. All the others leave it out.", "The hull is built from a list of measured and predicted phases of these elements, in the same method. Most of those were relaxed by a learned potential and then loosely by DFT, which in a few left the potential's cell as it was.", "In our tests the cohesive energies of 22 transition metals missed by 0.4 eV per atom on average, and a compound carries its elements' errors in proportion.", "The states at the Fermi level are averaged over about 0.1 eV.", "A label such as Ta1 counts that element's sites, in the structure's order.", "The formation energy is relative to bcc Ta, bcc Nb and fcc Pt.", "Our list of phases has no other structure of this formula, so none was compared."], "values": {"formation_energy_eV_per_atom": -0.287, "energy_above_hull_meV_per_atom": 77, "cohesive_energy_eV_per_atom": 7.14, "band_gap_eV": 0.0, "states_at_fermi_level_per_eV_per_atom": 0.68, "unenhanced_sommerfeld_coefficient_mJ_per_K2_per_mol_of_atoms": 1.6, "density_g_per_cm3": 13.69, "volume_Å3_per_atom": 17.4, "magnetic_order": "none", "formation_energy_with_spin_orbit_eV_per_atom": -0.293, "band_gap_with_spin_orbit_eV": 0.0, "states_at_fermi_level_with_spin_orbit_per_eV_per_atom": 0.67, "dimensions_of_bonding": 3, "is_polar": false, "nearest_neighbours_Å": {"Nb–Nb": 2.78, "Nb–Pt": 2.78, "Ta–Nb": 2.79, "Ta–Pt": 2.86}, "neighbours": {"Ta1": "7 Nb (4 at 2.79 to 2.81 and 3 at 3.24 to 3.35 Å), 6 Ta (2 at 2.87, 2 at 2.89 and 2 at 3.30 Å) and 1 Pt at 3.14 Å", "Ta2": "4 Pt (2 at 2.86 and 2 at 2.87 Å), 5 Ta (2 at 2.89, 1 at 2.92 and 2 at 3.30 Å) and 5 Nb at 2.90 to 3.36 Å", "Nb1": "6 Nb (4 at 2.78 and 2 at 3.30 Å), 6 Ta (4 at 2.90 and 2 at 3.35 Å) and 2 Pt at 3.16 Å", "Nb2": "3 Pt (2 at 2.78 and 1 at 3.10 Å), 7 Nb (2 at 2.78, 2 at 2.87 and 3 at 3.30 Å) and 4 Ta (2 at 2.79, 1 at 3.24 and 1 at 3.36 Å)", "Nb3": "7 Nb (2 at 2.78, 2 at 2.87 and 3 at 3.30 Å), 2 Pt at 2.79 Å and 5 Ta (2 at 2.81 and 3 at 3.20 to 3.33 Å)", "Pt": "6 Nb at 2.78 to 3.16 Å, 5 Ta (2 at 2.86, 2 at 2.87 and 1 at 3.14 Å) and 2 Pt at 3.30 Å"}, "lowest_mixture_of_other_formulas": [{"formula": "Nb13Pt3", "space_group": "Fm-3", "share_of_atoms": 0.462, "formation_energy_eV_per_atom": -0.37, "structure_is_from": "our own calculations"}, {"formula": "Ta13Pt3", "space_group": "Pmmm", "share_of_atoms": 0.448, "formation_energy_eV_per_atom": -0.381, "structure_is_from": "our own calculations"}, {"formula": "Nb7Pt", "space_group": "F4_132", "share_of_atoms": 0.091, "formation_energy_eV_per_atom": -0.252, "structure_is_from": "our own calculations"}], "energy_above_that_mixture_meV_per_atom": 77}, "structure": {"cell": {"a": 16.879, "b": 3.304, "c": 7.155, "beta": 106.44}, "sites": [["Ta", "4i", 0.1817, 0, 0.8985], ["Ta", "4i", 0.4582, 0, 0.291], ["Nb", "2a", 0, 0, 0], ["Nb", "4i", 0.2704, 0, 0.364], ["Nb", "4i", 0.3664, 0, 0.8343], ["Pt", "4i", 0.0996, 0, 0.4467]], "relaxed_in": "r²SCAN", "before_relaxation": {"source": "a calculated one from the Alexandria database", "space_group": "C2/m", "cell": {"a": 16.952, "b": 3.328, "c": 7.188, "beta": 106.54}, "sites": [["Ta", "4i", 0.1817, 0, 0.8989], ["Ta", "4i", 0.4581, 0, 0.2899], ["Nb", "2a", 0, 0, 0], ["Nb", "4i", 0.2702, 0, 0.3636], ["Nb", "4i", 0.3662, 0, 0.8343], ["Pt", "4i", 0.0991, 0, 0.447]]}}, "notes_on_the_results": {"notes": ["No lower state came from starting with parallel or opposed spins."]}, "run_times": {"relaxation_and_ground_state": ["The learned potential PET-MAD, first guess at the structure, which DFT may not use (11 atoms): 13 s on 4 vCPUs (Intel Xeon).", "r²SCAN single point, 2 runs (11 atoms): 14 s (192 k-points, light settings) and 15 s (60 k-points, spin-polarised) on 4 vCPUs (AMD EPYC).", "r²SCAN single point, 9 runs (11 atoms): from 7 s to 15 s (both of those: 192 k-points, spin-polarised, light settings) on 16 vCPUs (AMD EPYC), summing to 96 s.", "r²SCAN relaxation, 2 runs (11 atoms): 18 s (450 k-points, 4 steps) and 20 s (225 k-points, 8 steps) on 16 vCPUs (AMD EPYC).", "r²SCAN single point with band energies (11 atoms, 240 k-points, bands at 386 k-points): 11 s on 16 vCPUs (AMD EPYC).", "r²SCAN single point with density of states (11 atoms, 96 k-points, 768-point k-mesh for the density of states): 6 s on 16 vCPUs (AMD EPYC).", "r²SCAN+SOC single point with density of states (11 atoms, 96 k-points, 768-point k-mesh for the density of states): 36 s on 16 vCPUs (AMD EPYC).", "Together these used 53 vCPU-minutes."]}}